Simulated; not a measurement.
{"formula": "ScNiRu", "space_group": "Imma", "property": "plasma frequency and Fermi velocity", "method": {"name": "r²SCAN", "program": "The DFT code and BoltzTraP2 26.3.1", "known_error": "In our tests on 28 metals, its plasma frequencies missed the measured ones by 13% in the median and were mostly too high, most of all in the magnets Fe and FeSn, at 1.7 and 2.6 times the measured."}, "notes": ["BoltzTraP2 interpolated the bands from 1000 irreducible k-points. The sums over the Fermi surface are at 300 K, without spin–orbit coupling. The plasma frequency is Drude's, unscreened. All electrons are taken to have one mean free path λ, which isn't calculated. Correlations that make electrons heavier are left out."], "values": {"plasma_frequency_eV": 3.92, "rms_fermi_velocity_1e5_m_per_s": 3.19, "resistivity_times_mean_free_path_1e-16_ohm_m2": 11.4, "lowest_plasma_frequency_eV": 2.94, "highest_plasma_frequency_eV": 5.02, "resistivity_times_mean_free_path_along_best_axis_1e-16_ohm_m2": 7.59, "resistivity_times_mean_free_path_along_worst_axis_1e-16_ohm_m2": 19.0}, "structure": {"cell": {"a": 4.893, "b": 4.953, "c": 7.326}, "sites": [["Sc", "4e", 0, 0.25, 0.6268], ["Ni", "4c", 0.25, 0.25, 0.25], ["Ru", "4a", 0, 0, 0]], "relaxed_in": "r²SCAN", "starting_structure": "a calculated one, made by putting other elements into a structure from the Materials Project or the Crystallography Open Database and relaxing it with the learned potential PET-OMat"}, "ground_state": {"method": "r²SCAN", "program": "dft", "energy_above_hull_meV_per_atom": 0, "magnetic_order": "none"}, "notes_on_the_results": {"notes": ["The plasma frequency is 5.02 eV along b, 3.51 along a and 2.94 along c, with a root mean square of 3.92. On their own k-mesh, these sums have 0.86 states per eV and atom at the Fermi level.", "The resistivity times λ is 7.59 × 10⁻¹⁶ Ω m² along b, 12.6 along a and 19.0 along c, with a harmonic mean of 11.4."]}, "run_times": {"this_property": ["r²SCAN single point with band energies, 3 runs (6 atoms, 480 k-points): from 14 s (bands at 130 k-points) to 24 s (bands at 320 k-points) on 4 vCPUs (AMD EPYC), summing to 61 s.", "r²SCAN single point with band energies, 2 runs (6 atoms, 480 k-points): 11 s (bands at 369 k-points) and 13 s (bands at 1,000 k-points) on 16 vCPUs (AMD EPYC).", "BoltzTraP2, band interpolation and Boltzmann transport, 3 runs (6 atoms, 7 bands): from 4 s (130 irreducible k-points) to 8 s (1,000 irreducible k-points) on 4 vCPUs (Intel Xeon), summing to 18 s.", "Together these used 12 vCPU-minutes."]}}